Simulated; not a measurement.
{"formula": "BaPdF4", "space_group": "Fddd", "property": "refractive index and optical absorption", "method": {"name": "r²SCAN by independent particles, moved to HSE06's gap, without excitons, local fields, phonons or spin–orbit coupling", "program": "dft", "known_error": "In our tests on 54 crystals with direct gaps over 1.2 eV, it missed the refractive index measured below the gap by 3% on average, while Abbe numbers were about a quarter too high, and absorption near the edge was often only half the measured."}, "notes": ["If this gap lies between the filled and the empty d levels of Pd, excitations within that shell can absorb light far below it.", "The onsets share the error of HSE06's gap. We have no test on such crystals, and in our tests on nine compounds of Pd, Pt or Ir without moments, none an oxide, fluoride or chloride, HSE06 missed the measured gap by 0.3 eV on average, either way.", "Coordinates of k are in the reciprocal axes of the conventional cell.", "The remaining notes are on the crystal's structure and ground state.", "In our tests on compounds of Rh, Ir, Pd, Pt or Au with oxygen or a halogen, the gap in r²SCAN was typically 30 to 50% narrower than HSE06's, which may itself be too wide."], "caution": "Some of these results are doubtful; see the notes after them.", "structure": {"origin_choice": 2, "cell": {"a": 7.407, "b": 9.3, "c": 11.935}, "sites": [["Ba", "8a", 0.125, 0.125, 0.125], ["Pd", "8b", 0.125, 0.125, 0.625], ["F", "32h", 0.07, 0.354, 0.9904]], "relaxed_in": "r²SCAN", "starting_structure": "a calculated one from the Alexandria database"}, "values": {"refractive_index_at_long_wavelengths": 1.61, "electronic_permittivity": 2.6, "refractive_index_at_589_nm": 1.64, "refractive_index_at_589_nm_by_polarisation": {"along a": 1.67, "along b": 1.57, "along c": 1.67}, "birefringence_at_long_wavelengths": 0.104, "birefringence_at_589_nm": 0.108, "abbe_number": 31, "onset_of_direct_absorption_at_1_per_μm_eV": 3.63, "onset_above_band_gap_eV": 0.12, "onset_of_direct_absorption_at_10_per_μm_eV": 3.67, "direct_absorption_at_589_nm_per_μm": 0, "efficiency_of_an_ideal_solar_cell_0.5_μm_thick_by_direct_absorption_percent": 0.7}, "ground_state": {"method": "r²SCAN", "program": "dft", "energy_above_hull_meV_per_atom": 75, "magnetic_order": "none"}, "notes_on_the_results": {"notes": ["Every transition is moved up by 1.94 eV, which makes the least direct gap 3.63 eV, as in HSE06. The band gap in HSE06 is 3.50 eV, and without phonons nothing is absorbed between the two.", "The transition across r²SCAN's least direct gap, at a point near k = (0, 0, 0.78), is weak: its Kane energy 2|p|²/m is 0.02 eV, as a mean over polarisations (0.03 along a, 0.02 along b and 0.00 along c). That is summed over the 2 transitions within about 0.03 eV of the lowest. No transition at that point up to 3.0 eV higher has a mean Kane energy of 1 eV. But absorption is strong just above that gap, so the transition across the least direct gap doesn't describe the edge.", "The polarisations' onsets lie close together: their spread, from where one reaches 1 per μm to where all do, is 0.02 eV.", "Up to 11 eV, the mean ε₂, smoothed by 0.1 eV, has peaks of 1.1 at 3.7 eV, 2.5 at 7.5 eV and 5.4 at 8.3 eV.", "The shift exceeds the gap that it corrects, so the strength of the absorption near the edge is uncertain.", "The remaining notes are on the crystal's structure and ground state.", "The crystal lies 75 meV per atom above another structure of this formula, one from the Materials Project in space group I4/mcm."]}, "run_times": {"this_property": ["HSE06 single point with band energies (12 atoms, 45 k-points, bands at 6 k-points): 18 s on 16 vCPUs (AMD EPYC).", "r²SCAN single point with independent-particle optics (12 atoms, 72 k-points, 36-point k-mesh for the optics, 118 bands, k·p interpolation between the k-points): 42 s on 4 vCPUs (AMD EPYC).", "r²SCAN single point with independent-particle optics (12 atoms, 72 k-points, 1 k-point for the optics, 39 empty bands): 13 s on 4 vCPUs (AMD EPYC).", "Together these used 8.5 vCPU-minutes."]}}